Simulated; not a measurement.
{"formula": "AgCrF6", "space_group": "P-1", "property": "band gap and magnetic moments under pressure", "method": {"name": "r²SCAN+U (U = 1 eV on Cr), from cells of slightly less and more volume with the shape and atoms relaxed, at 0 K", "program": "dft", "known_error": "In our tests of r²SCAN on nine mostly stiff crystals without moments, the gap's dE/d ln V was on average 1.0 eV from the measured one and its dE/dP 7 meV per GPa, though a soft crystal's error per GPa can be many times that, and those tests say nothing of a magnet's slopes."}, "notes": ["The remaining notes are on the crystal's structure and ground state.", "r²SCAN+U can choose the wrong magnetic order, or give one to a crystal that really has none.", "With a U, an order of the d orbitals can distort a crystal far more than it really does."], "caution": "Some of these results are doubtful; see the notes after them.", "values": {"gap_slope_with_pressure_meV_per_GPa": -13.1, "gap_slope_with_log_volume_eV": 0.38, "least_direct_gap_slope_with_log_volume_eV": 0.19, "log_moment_slope_with_log_volume": -0.1, "hydrostatic_bulk_modulus_GPa": 28.9}, "structure": {"cell": {"a": 4.902, "b": 5.03, "c": 5.399, "alpha": 113.91, "beta": 91.47, "gamma": 118.26}, "sites": [["Ag", "1a", 0, 0, 0], ["Cr", "1f", 0.5, 0, 0.5], ["F", "2i", 0.1423, 0.5944, 0.287], ["F", "2i", 0.2708, 0.1432, 0.7192], ["F", "2i", 0.4288, 0.1643, 0.2654]], "relaxed_in": "r²SCAN+U (U = 1 eV on Cr)", "starting_structure": "a guess, made by putting other elements into a structure that a learned potential had relaxed, and scaling its cell"}, "ground_state": {"method": "r²SCAN+U", "program": "dft", "energy_above_hull_meV_per_atom": 0, "band_gap_eV": 0.71, "magnetic_order": "ferrimagnetic"}, "notes_on_the_results": {"notes": ["With 2% less and more volume (steps of 0.02 in ln V), and the shape and atoms relaxed, in the same magnetic order, the pressure changes by +0.63 and −0.52 GPa, which is a bulk modulus of 28.9 GPa. Each 1% of volume changes a by 0.30%, b by 0.43% and c by 0.15%, and the angles too.", "The r²SCAN+U gap changes by −8 meV when squeezed and by +7 meV when stretched, so dE/d ln V is 0.38 eV and dE/dP is −13.1 meV per GPa.", "The least direct gap changes by −4 meV when squeezed and by +4 meV when stretched, so its dE/d ln V is 0.19 eV and its dE/dP is −6.7 meV per GPa.", "The integral of the spin density's size, which is 0.38 μB per atom, changes by +0.22% when squeezed and by −0.19% when stretched, so d ln m/d ln V is −0.10. The net moment doesn't change.", "A slope of under 1 eV in the volume is within the method's error, so even its sign is unsure.", "The remaining notes are on the crystal's structure and ground state.", "The crystal's relaxation began in space group R-3 with 8 atoms in the primitive cell, and didn't keep that symmetry.", "The crystal has moments on Ag, which has no U, and in our tests on such compounds the gap in r²SCAN+U was typically a third of HSE06's."]}, "run_times": {"this_property": ["r²SCAN+U relaxation in a fixed cell, 11 runs (32 atoms, 108 k-points, spin-polarised): from 31 s (1 step) to 3.9 min (6 steps) on 16 vCPUs, summing to 26 min.", "r²SCAN+U single point, 3 runs (8 atoms, spin-polarised): from 8 s to 19 s (both of those: 432 k-points) on 16 vCPUs, summing to 36 s.", "r²SCAN+U single point with band energies, 3 runs (8 atoms, bands at 130 k-points, spin-polarised): from 13 s to 17 s (both of those: 432 k-points) on 16 vCPUs (Intel Xeon), summing to 45 s.", "Together these used 7.3 vCPU-hours."]}}